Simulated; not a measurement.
{"formula": "C15H14BrNO4", "space_group": "P1", "property": "effective masses", "method": {"name": "r²SCAN+rVV10 without spin–orbit coupling or phonons, as the bare bands' conductivity masses, averaged over each edge's carriers at 300 K", "program": "The DFT code and BoltzTraP2 26.3.1"}, "notes": ["A carrier's mass is the harmonic mean over directions.", "The distance to the next band is the least at one k-point, among the states within 0.1 eV of the edge.", "Coordinates of k are in the reciprocal axes of the conventional cell.", "The remaining notes are on the crystal's structure and ground state.", "In a crystal of molecules, the gap in r²SCAN+rVV10 was typically 35 to 45% narrower than by G₀W₀ in our tests."], "structure": {"cell": {"a": 6.172, "b": 7.47, "c": 8.001, "alpha": 93.6, "beta": 107.5, "gamma": 108.41}, "sites": [["C", "1a", 0, 0, 0], ["C", "1a", 0.0008, 0.1768, 0.9111], ["C", "1a", 0.1517, 0.1911, 0.3044], ["C", "1a", 0.179, 0.358, 0.0458], ["C", "1a", 0.2537, 0.0032, 0.0079], ["C", "1a", 0.2595, 0.0571, 0.8303], ["C", "1a", 0.3211, 0.3024, 0.2128], ["C", "1a", 0.445, 0.1706, 0.1574], ["C", "1a", 0.4919, 0.6335, 0.6378], ["C", "1a", 0.5608, 0.7748, 0.5392], ["C", "1a", 0.6091, 0.5017, 0.6713], ["C", "1a", 0.7494, 0.7825, 0.4772], ["C", "1a", 0.7999, 0.5128, 0.6089], ["C", "1a", 0.8125, 0.8805, 0.2168], ["C", "1a", 0.8722, 0.6545, 0.5122], ["H", "1a", 0.059, 0.2775, 0.3486], ["H", "1a", 0.2527, 0.1466, 0.4215], ["H", "1a", 0.2839, 0.8682, 0.0216], ["H", "1a", 0.3015, 0.4482, 0.9864], ["H", "1a", 0.3485, 0.6293, 0.691], ["H", "1a", 0.456, 0.4303, 0.3034], ["H", "1a", 0.4729, 0.8797, 0.5142], ["H", "1a", 0.5244, 0.1134, 0.2734], ["H", "1a", 0.5531, 0.3912, 0.7466], ["H", "1a", 0.5933, 0.2511, 0.1137], ["H", "1a", 0.8213, 0.1818, 0.8455], ["H", "1a", 0.8931, 0.4108, 0.6348], ["H", "1a", 0.8553, 0.871, 0.9172], ["H", "1a", 1.0203, 0.6657, 0.4626], ["O", "1a", 0.1044, 0.1528, 0.774], ["O", "1a", 0.3822, 0.0315, 0.7458], ["O", "1a", 0.6697, 0.7305, 0.1211], ["O", "1a", 0.8286, 0.9309, 0.389], ["N", "1a", 0.9734, 0.0224, 0.1731], ["Br", "1a", 0.0057, 0.5208, 0.102]], "relaxed_in": "r²SCAN+rVV10", "starting_structure": "a measured one from the Crystallography Open Database"}, "values": {"electron_mass_mₑ": 6.3, "electron_masses_by_direction_mₑ": {"at 18° from b": 4.2, "at 13° from [101]": 6.3, "at 16° from [11−1]": 12}, "electron_density_of_states_mass_mₑ": 5.7, "effective_density_of_conduction_states_at_300_K_per_cm3": 3.4e+20, "conduction_bottom_at": "zone-boundary point k = (−0.5, 0.5, 0.5)", "distance_to_the_next_conduction_band_eV": 0.05, "hole_mass_mₑ": 7.4, "hole_masses_by_direction_mₑ": {"at 7° from [10−1]": 4.7, "at 24° from [101]": 9.0, "at 12° from the normal to the ac plane": 12}, "hole_density_of_states_mass_mₑ": 6.9, "effective_density_of_valence_states_at_300_K_per_cm3": 4.6e+20, "valence_top_at": "zone-boundary point k = (0.5, −0.5, 0)", "distance_to_the_next_valence_band_eV": 0.1}, "ground_state": {"method": "r²SCAN+rVV10", "program": "dft", "energy_above_hull_meV_per_atom": 239, "magnetic_order": "none"}, "notes_on_the_results": {"on_the_method": {"known_error": "We have no test on crystals of molecules or on bands as narrow as its electrons' and holes', whose masses depend strongly on the functional, and whose real carriers often hop as small polarons."}}, "run_times": {"this_property": ["r²SCAN+rVV10 single point with band energies, 4 runs (35 atoms, 36 k-points): from 19 s (bands at 299 k-points) to 60 s (bands at 320 k-points) on 16 vCPUs, summing to 2.2 min.", "BoltzTraP2, band interpolation and Boltzmann transport (35 atoms, 5 bands, 347 irreducible k-points): 4 s on 4 vCPUs (AMD EPYC).", "Together these used 35 vCPU-minutes."]}}